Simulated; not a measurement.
{"formula": "La5Sn2Ge2", "space_group": "Cmce", "property": "magnetic ground state among collinear orders", "method": {"name": "r²SCAN", "program": "dft", "known_error": "On metals with no moment on V to Ni or in an f shell in our tests, it told rightly whether a magnet has a net moment or is an antiferromagnet in 4 of 7, gave moments to 7 of 18 that have no magnetic order, and made weak magnets' moments several times too large. Its competing phases and elements may have used any of our builds. Put on one zero, their energies agreed within 0.13 meV per atom in nine of ten, but about one magnetic run in fifty ended in another state."}, "notes": ["The moments are spins alone, and a site's is that within a sphere whose radius is about 0.4 of its atom's shortest bond.", "A label such as La1 counts that element's sites, in the structure's order.", "The values with spin–orbit coupling rest on a further run, with no atom moved and the spins started along c. All the others leave it out.", "r²SCAN can give a metal moments that are too large, or that the real one lacks, and can choose the wrong order."], "caution": "Some of these results are doubtful; see the notes after them.", "structure": {"cell": {"a": 16.12, "b": 8.364, "c": 8.398}, "sites": [["La", "4a", 0, 0, 0], ["La", "16g", 0.1334, 0.1754, 0.3273], ["Sn", "8d", 0.207, 0, 0], ["Ge", "8f", 0, 0.1164, 0.6171]], "relaxed_in": "r²SCAN", "starting_structure": "a calculated one from the Alexandria database"}, "values": {"magnetic_order": "ferromagnetic", "kind_of_order_is_decided_in_this_method": false, "net_moment_μB_per_formula_unit": 0.93, "magnetisation_T": 0.038, "site_moments_μB": {"La1": 0.16, "La2": 0.06}, "spin_polarisation_at_fermi_level_percent": -23, "with_spin_orbit": {"sizes_of_spin_moments_μB": {"La": {"from": 0.06, "to": 0.16}}, "net_spin_moment_μB_per_formula_unit": 0.93}, "without_it_on_the_same_k_points": {"sizes_of_spin_moments_μB": {"La": {"from": 0.06, "to": 0.16}}, "net_spin_moment_μB_per_formula_unit": 0.93}, "list_of_orders": [{"order": "parallel spins", "energy_meV_per_magnetic_atom": 0}, {"order": "spins opposed in none of the La1–La1 pairs at 5.93 Å and all at 9.08 Å", "energy_meV_per_magnetic_atom": 2.7}, {"order": "spins opposed in 1/4 of the La1–La1 pairs at 5.93 Å and 1/4 at 9.08 Å", "energy_meV_per_magnetic_atom": 9.0}, {"order": "spins opposed in half of the La1–La1 pairs at 5.93 Å and all at 9.08 Å", "energy_meV_per_magnetic_atom": 18.7}]}, "ground_state": {"method": "r²SCAN", "program": "dft", "energy_above_hull_meV_per_atom": 40}, "notes_on_the_results": {"notes": ["By their coarse meshes of k-points, the list's energies can be several meV off.", "The polarisation is averaged over about 0.1 eV, and is negative since it favours the minority spin.", "The magnetic order is undecided, since the lowest states are too close to rank with confidence. One of them has opposed spins and no net moment, and the values are for another.", "This is the lowest state found from nine collinear starts. The list's distances and energies, per magnetic atom, are from rougher runs with fewer k-points, on the structure relaxed from parallel spins. With the full k-points, and relaxed only where that promised a gain, the best other state lies 1.9 meV per magnetic atom higher. Most of the moment lies outside the spheres of the atoms that count as magnetic, so these energies aren't couplings between those atoms' spins. The list leaves out the state without moments, which lies at +45. The atoms that count as magnetic here are 1/5 of the La."]}}